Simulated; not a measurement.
{"formula": "MgGaAlO4", "space_group": "P4_122", "property": "elastic stiffness", "method": {"name": "r²SCAN, from the stresses under strains of about 1% with the atoms relaxed, at 0 K", "program": "dft", "known_error": "In our tests of r²SCAN on semiconductors and insulators without moments, the bulk modulus was typically 6% from the measured one (167 crystals), and the shear modulus 4%, mostly too high (57)."}, "notes": ["The constants are the independent ones, in Voigt's notation, with x along a and y in the plane of a and b.", "The first three moduli are a polycrystal's, as Hill's means of Reuss's and Voigt's bounds, and they give the sound speeds and the Debye temperature. The hydrostatic bulk modulus is a single crystal's, in the limit of zero pressure. The minimum conductivity is Cahill's estimate of what vibrations alone would carry in the same solid fully disordered, at high temperature, and isn't the crystal's.", "An elastically stable crystal can still have unstable vibrations.", "The remaining notes are on the crystal's structure and ground state.", "The gap in r²SCAN is typically 20 to 30% too narrow, by our tests."], "values": {"bulk_modulus_GPa": 206, "shear_modulus_GPa": 117, "young_modulus_GPa": 294, "poisson_ratio": 0.26, "elastically_stable": true, "elastic_constants_GPa": {"C11": 384, "C12": 84.1, "C13": 153, "C33": 303, "C44": 151, "C66": 81.4}, "density_g_per_cm3": 4.55, "hydrostatic_bulk_modulus_GPa": 206, "bulk_modulus_bounds_GPa": [206, 206], "shear_modulus_bounds_GPa": [111, 122], "universal_anisotropy_index": 0.51, "bulk_over_shear_modulus": 1.76, "young_moduli_along_x_y_z_GPa": [308, 308, 204], "linear_compressibilities_along_x_y_z_per_TPa": [1.58, 1.58, 1.71], "longitudinal_sound_speed_km_per_s": 8.9, "transverse_sound_speed_km_per_s": 5.06, "mean_sound_speed_km_per_s": 5.63, "debye_temperature_K": 787, "minimum_lattice_thermal_conductivity_W_per_m_K": 2.3}, "structure": {"cell": {"a": 5.769, "c": 8.107}, "sites": [["Mg", "4a", 0, 0.2483, 0], ["Ga", "4c", 0.254, 0.254, 0.375], ["Al", "4b", 0.5, 0.2478, 0], ["O", "8d", 0.0183, 0.2653, 0.7474], ["O", "8d", 0.2648, 0.4854, 0.985]], "relaxed_in": "r²SCAN", "starting_structure": "a calculated one from the Open Quantum Materials Database"}, "ground_state": {"method": "r²SCAN", "program": "dft", "energy_above_hull_meV_per_atom": 0, "magnetic_order": "none"}, "run_times": {"this_property": ["r²SCAN relaxation in a fixed cell for the elastic constants, 4 runs (28 atoms, 64 k-points, 4 steps): 18 to 29 s each on 16 vCPUs (AMD EPYC), summing to 89 s."]}}